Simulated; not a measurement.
{"formula": "YMg2ZnSn2", "space_group": "Pmc2_1", "property": "optical response and colour of a metal", "method": {"name": "r²SCAN", "program": "dft", "known_error": "In our tests on 21 metals, its reflectance near 633 nm missed the measured one by 4 percentage points in the median, but by 19 to 28 in copper, TiN and AuAl₂, and in an earlier test by 38 in VN."}, "notes": ["The spectrum is that of independent particles, without local fields or spin–orbit coupling. The free electrons' damping isn't calculated, but taken as 0.1 eV. The transitions between bands are smeared by 0.1 eV, and their lifetimes, which would smooth peaks and dips, are left out.", "A reflectance is a flat surface's at normal incidence, and the colour is that of its mirror reflection in daylight. They and ε are means over polarisations. The film is free-standing and has that mean ε, and the sunlight is AM1.5G. The sphere is far smaller than the wavelength, and a value for a range is a mean over photon energy.", "The lowest plasmon is taken as the first energy at which ε₁ rises through zero with an ε₂ under 2, or under 5 if that zero is sharp. The strongest peak of energy loss can lie far higher. Over 8 eV ε₁ often grazes zero, so the plasmon can be many eV wide, and another zero could have counted. Its energy hasn't been tested against measurement."], "structure": {"cell": {"a": 4.429, "b": 8.635, "c": 7.34}, "sites": [["Y", "2a", 0, 0.0515, 0], ["Mg", "2a", 0, 0.3341, 0.3768], ["Mg", "2b", 0.5, 0.4292, 0.0571], ["Zn", "2b", 0.5, 0.1812, 0.6689], ["Sn", "2a", 0, 0.349, 0.7701], ["Sn", "2b", 0.5, 0.1365, 0.2829]], "relaxed_in": "r²SCAN", "starting_structure": "a calculated one from the Alexandria database"}, "values": {"unscreened_plasma_energy_of_free_electrons_eV": 3.21, "least_unscreened_plasma_energy_over_polarisations_eV": 2.62, "polarisation_of_plasmon_and_onset": "along a", "lowest_plasmon_eV": 13.2, "interband_onset_eV": null, "reflectance_percent": {"450 nm": 63, "550 nm": 57, "633 nm": 56, "650 nm": 56}, "permittivity_at_633_nm": {"ε1": 6.1, "ε2": 27}, "interband_ε2": {"0.5 eV": 51, "0.75 eV": 31, "1 eV": 25, "1.25 eV": 28, "1.5 eV": 27, "2 eV": 27, "3 eV": 18, "5 eV": 5.7}, "colour_CIELAB": {"L*": 80, "a*": 1, "b*": -4, "C*": 5}, "sunlight_absorbed_by_an_opaque_piece_percent": 42, "daylight_through_a_10_nm_film_percent": 15, "width_of_hyperbolic_range_eV": 0.0, "absorption_of_a_small_sphere_in_water_um2_per_um3": {"400 to 700 nm": 10, "700 to 1350 nm": 4.0}, "mean_interband_ε2_from_800_to_2500_nm": 31}, "ground_state": {"method": "r²SCAN", "program": "dft", "energy_above_hull_meV_per_atom": 118, "magnetic_order": "none"}, "notes_on_the_results": {"notes": ["The free electrons' plasma energy is 3.21 eV (3.7 along a, 3.3 along b and 2.6 along c). The plasmon is given for light polarised along a, where the crystal conducts best. That polarisation's ε₁ first rises through zero at 0.78 eV, but with an ε₂ of 27 that is too damped to count as a plasmon. The lowest zero that is sharp, or has little loss, is the plasmon at 13.20 eV.", "Up to 8 eV, the mean ε₂ of the transitions between bands has a local peak of 51 at 0.5 eV. For light polarised along a, the ε₂ of the transitions between bands is already over 1 at 0.3 eV, the lowest energy that is looked at, so no onset is given. A clear window, in which it stays under 1 just above the plasmon, is looked for only where the plasmon lies under 5 eV.", "At 633 nm, by axis, ε is 9.7 + 24i along a, −2.1 + 27i along b and 11 + 30i along c. Depending on the polarisation, it reflects 52% along a, 60% along b and 56% along c, a contrast of 8 points.", "The absorption of a small sphere of it in water has no strong, clear peak between 0.5 and 5 eV, but rises to 81 μm² per μm³ by 5 eV. The sphere's plasmon needs ε₁ near −3.5 and a small ε₂.", "From 1.76 eV to 2.54 eV, ε₁ is negative for one polarisation and positive for another, and that is the widest of several such stretches. But to count as hyperbolic it has to be larger in size than ε₂ in both, and no such range is 0.05 eV wide. Within that stretch it comes nearest at 1.88 eV, where ε is 9.8 + 23i along a, −3.1 + 28i along b and 11 + 29i along c."]}, "run_times": {"this_property": ["r²SCAN single point with independent-particle optics (12 atoms, 224 k-points, 112-point k-mesh for the optics, 162 bands, k·p interpolation between the k-points): 4.0 min on 4 vCPUs (Intel Xeon)."]}}